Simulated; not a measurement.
{"formula": "U3Au3Sn4", "space_group": "I-43d", "property": "orbital make-up of the electronic states", "method": {"name": "r²SCAN, with Löwdin's projections of the states", "program": "our DFT code", "known_error": "In our tests on 61 crystals, our DFT code and VASP agreed within 0.05 eV on a centre and 1 point on a share nine times in ten, but another choice of orbitals often changes a share by 10 to 60% of itself, and typically moves a centre by 0.1 eV, or by 0.3 for an early metal's d and 0.7 for a metal's p."}, "notes": ["Our DFT code projects the states on free atoms' orbitals, made orthogonal by Löwdin's method, and our own script averages over energy, so counts and shares are approximate.", "A shell's centre is the mean energy of the middle 80% of its filled states, over all its element's atoms, and its marks are the means around their 10% and 90% points. Its count includes its share of the bonds, so a formally empty shell has one too.", "Energies are from the Fermi level, and states are counted down to −12 eV, or −17 for U 6d, Sn 5s and Sn 5p. A shell may have gaps between its marks, so its centre is a mean and needn't be a level. Weight in a distant band can pull a mark far out, and the centre too.", "In reality the 5f states of U are much changed by spin–orbit coupling and by correlation, which are left out, so their figures are only a rough guide.", "Densities of states are of both spins, and are converged to about 5%, except beside narrow peaks and in dips. Those at the Fermi level are averaged over about 0.1 eV, so beside a steep edge they take in its tail.", "The rest of the states lies in shells that aren't named, such as most elements' outer s, or in no orbital, as between the atoms. Most metals' empty p shells aren't projected on, so their neighbours' counts and shares take in part of that weight.", "The d shell of U is wide enough to take in part of the neighbours' states, so its weight in the filled states and at the Fermi level can be too high.", "These states are calculated without spin–orbit coupling, which would split Au 5d and Sn 5p.", "The remaining notes are on the crystal's structure and ground state.", "A partly filled 5f shell has several states in r²SCAN, and a calculation can end in one that is up to 0.1 eV per atom above the lowest, with another gap and another ranking of the magnetic orders. In our tests, r²SCAN's volumes for metals with moments on uranium ran from 4% too small to 7% too large.", "DFT can miss strong correlation in the 5f bands of uranium, so the real states at the Fermi level may be quite different.", "r²SCAN can give a metal moments that are too large, or that the real one lacks, and can choose the wrong order."], "caution": "The crystal's structure or ground state is in some doubt; see the notes after the results.", "values": {"filled_shells": {"U 6d": {"electrons_per_atom": 2.7, "centre_eV": -2.75, "lower_mark_eV": -7.3, "upper_mark_eV": -0.5}, "U 5f": {"electrons_per_atom": 3.0, "centre_eV": -0.65, "lower_mark_eV": -2.0, "upper_mark_eV": -0.2}, "Au 5d": {"electrons_per_atom": 9.4, "centre_eV": -5.39, "lower_mark_eV": -6.2, "upper_mark_eV": -4.2}, "Sn 5s": {"electrons_per_atom": 1.4, "centre_eV": -7.27, "lower_mark_eV": -9.0, "upper_mark_eV": -2.9}, "Sn 5p": {"electrons_per_atom": 2.7, "centre_eV": -2.49, "lower_mark_eV": -6.0, "upper_mark_eV": -0.5}}, "states_at_the_fermi_level_per_eV_per_atom": 0.59, "mean_states_per_eV_per_atom_in_ranges_from_the_fermi_level": {"−1.5 to 0 eV": 1.18, "−0.3 to 0 eV": 0.85, "0 to 0.3 eV": 0.64, "0 to 1.5 eV": 1.03}, "shares_at_the_fermi_level_percent": {"U 5f": 45, "Sn 5p": 25, "U 6d": 20, "Au 5d": 4, "Sn 5s": 2, "the rest": 5}, "states_at_the_fermi_level_per_eV_per_atom_of_its_element": {"U 6d": 0.39, "U 5f": 0.9, "Au 5d": 0.07, "Sn 5s": 0.031, "Sn 5p": 0.36}}, "structure": {"cell": {"a": 9.988}, "sites": [["U", "12a", 0.375, 0, 0.25], ["Au", "12b", 0.875, 0, 0.25], ["Sn", "16c", 0.0879, 0.0879, 0.0879]], "relaxed_in": "r²SCAN", "starting_structure": "a calculated one from the Materials Project"}, "ground_state": {"method": "r²SCAN", "program": "our DFT code", "energy_above_hull_meV_per_atom": 0, "magnetic_order": "antiferromagnetic"}, "notes_on_the_results": {"notes": ["Within 1.5 eV of the Fermi level the density of states, per eV and atom and averaged over about 0.1 eV, is highest (2.35) at +1.20 eV. Within 1.5 eV of the Fermi level it is lowest (0.16) at +0.70 eV.", "The remaining notes are on the crystal's structure and ground state.", "The ground state's moments on uranium are the spins alone, without the orbital moments that spin–orbit coupling brings. The real moments on uranium, and their order, may be quite different, and in many such metals they vanish.", "A distortion to a lower symmetry strains the crystal by up to 0.7% and shifts atoms by up to 0.02 Å, which is averaged out in the structure that is given."]}, "run_times": {"this_property": ["Our DFT code, r²SCAN single point with density of states, with its SCF unconverged (20 atoms, 5×5×5 k-mesh, 10×10×10 k-mesh for the density of states, spin-polarised): 19 min on 16 vCPUs (AMD EPYC).", "Our DFT code, r²SCAN single point with density of states (20 atoms, 5×5×5 k-mesh, 10×10×10 k-mesh for the density of states, spin-polarised): 97 min on 32 vCPUs (Intel Xeon).", "Together these used 57 vCPU-hours."]}}